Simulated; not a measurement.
{"series": "Selective deposition: a molecule's loss from a layer of Hacac [acetylacetone (enol)] on amorphous Ta₂O₅ with 4.7 OH per nm², by each co-reactant", "what_changes": "the co-reactant", "about": "These values are gathered from the members' own records, and the series may have further members that aren't given here. A pair of members is compared in the methods that have both. The methods disagree on it if two put it in opposite orders, each by more than any stated margin, and it's otherwise too close to tell if one is within that margin. Signs are counted likewise. A percentage is null where the mean size is within the margin. Agreement between methods doesn't show that they're right.", "quantities": [{"quantity": "the energy of the fastest reaction's top, from the reactants, in eV", "methods_and_checks": ["Each member is the first loss from one small, full layer, of a molecule from its better-held half (or of the nearest pairs, for a disulfide). A molecule's going back as it came is left out of the losses by heat. Which sorts were searched depends on what lies near those molecules, such as a proton of the face's, so a difference between members may be their packings' doing. A lower path, or another reaction altogether, may exist. Plane-wave PAW DFT on slabs in the DFT code. Learned potentials proposed the structures, r²SCAN+rVV10 converged them, and any other method is a single point on those. Energies have no zero-point terms. The fastest of the searched reactions is taken for each member, by transition-state theory at 250 °C and 10 Pa, so its sort can change along the series. No rate can exceed the gas's collisions with a site. A star marks what is bound to the surface, and an amorphous face is one small patch, whose sites may not be typical. A product can fall back until its by-product leaves, or until a further step uses it up, which is assumed to take a second. An H atom that splits off an arriving molecule on a metal is assumed not to return. This method's transition states missed our check against measurements: r²SCAN+rVV10 put 18 of 19, mostly of small molecules on silicon and metals, lower against the gas than experiments do, and was off by 0.38 eV on average (76% of their mean size, or 3.7 decades in a rate at 250 °C), and rev-vdW-DF2 by 0.30 eV (59%). A second check judged r²SCAN+rVV10's mean errors by pass marks that we fixed beforehand. Its measurements are mostly of small molecules, and its desorptions mostly of weakly bound ones, near 200 K. The 55 free-energy barriers to desorption from metals were 22% off, mostly too high, which passes, but is no better than guessing one value for all (rev-vdW-DF2 was 30% off, mostly too low, and misses). Without Au and Ag r²SCAN+rVV10's error is 32%, which would miss. The 31 on bare oxides and graphite were 18% off, which passes (rev-vdW-DF2 was 29% off, and misses). The 20 prefactors of desorption were 1.5 decades off, mostly too high, which only just passes, but is no better than guessing one value for all. The 16 free-energy barriers to a first reaction on metals were 26% off, mostly too low, which misses (rev-vdW-DF2 was 26% off, mostly too low, and misses). The 14 free-energy barriers to a layer's decomposition on metals were 51% off, mostly too high, which misses, and is no better than guessing one value for all (rev-vdW-DF2 was 50% off, and misses). The worst was four times too high, in a perfect layer that left its fragments no free site, and 3 more layers gave no value. The 10 chances that a precursor reacts at a collision were 4.2 decades off, too high in 8, which misses, and is no better than guessing one value for all (rev-vdW-DF2 was 4.0 decades off, too high in 8, and misses). About half of those references are our estimates from the dose that saturates a face, whereas the calculation is for its best site. The 12 chances that H₂ or CH₄ reacts at a collision with a metal were 1.6 decades off, too high in 12, which passes (rev-vdW-DF2 was 1.0 decades off, too high in 10, and passes). The 43 full layers' densities were 27% off, which misses. On metals the outcome was right for 42 of 43 molecules that react on heating, and 18 of 27 that leave whole, which misses. Another 5 of its slowest cases hadn't ended. No rate was checked for a precursor of Mo, Ru or Hf, on a native oxide, or for any precursor on a layer. These are calculated steps on ideal slabs, and no forecast of whether or where a film grows, even where the methods agree. A rule that we built on such steps called 22 of 50 published cases of selective deposition rightly (44%), where always saying “no selectivity” gets 25."], "members": [{"member": "H₂ [hydrogen]", "note": "C₅H₇O₂* + H₂ → Hacac + H*. In r²SCAN+rVV10 its products lie 1.17 eV above that top, which can matter more to its rate. The layer is crowded, in that its weakest molecule gains 1.1 eV less than a lone one in r²SCAN+rVV10. Any one molecule's loss can relieve that, so a fast loss may only thin the layer.", "r²SCAN+rVV10": 1.03, "rev-vdW-DF2": 1.09, "optB88-vdW": 1.14, "HSE06-D3(BJ)": 0.99, "ωB97M-V": 1.2}]}, {"quantity": "the fastest reaction's barrier from the bound molecule, in eV", "methods_and_checks": ["Each member is the first loss from one small, full layer, of a molecule from its better-held half (or of the nearest pairs, for a disulfide). A molecule's going back as it came is left out of the losses by heat. Which sorts were searched depends on what lies near those molecules, such as a proton of the face's, so a difference between members may be their packings' doing. A lower path, or another reaction altogether, may exist. Plane-wave PAW DFT on slabs in the DFT code. Learned potentials proposed the structures, r²SCAN+rVV10 converged them, and any other method is a single point on those. Energies have no zero-point terms. The fastest of the searched reactions is taken for each member, by transition-state theory at 250 °C and 10 Pa, so its sort can change along the series. No rate can exceed the gas's collisions with a site. A star marks what is bound to the surface, and an amorphous face is one small patch, whose sites may not be typical. A product can fall back until its by-product leaves, or until a further step uses it up, which is assumed to take a second. An H atom that splits off an arriving molecule on a metal is assumed not to return. This method's transition states missed our check against measurements: r²SCAN+rVV10 put 18 of 19, mostly of small molecules on silicon and metals, lower against the gas than experiments do, and was off by 0.38 eV on average (76% of their mean size, or 3.7 decades in a rate at 250 °C), and rev-vdW-DF2 by 0.30 eV (59%). A second check judged r²SCAN+rVV10's mean errors by pass marks that we fixed beforehand. Its measurements are mostly of small molecules, and its desorptions mostly of weakly bound ones, near 200 K. The 55 free-energy barriers to desorption from metals were 22% off, mostly too high, which passes, but is no better than guessing one value for all (rev-vdW-DF2 was 30% off, mostly too low, and misses). Without Au and Ag r²SCAN+rVV10's error is 32%, which would miss. The 31 on bare oxides and graphite were 18% off, which passes (rev-vdW-DF2 was 29% off, and misses). The 20 prefactors of desorption were 1.5 decades off, mostly too high, which only just passes, but is no better than guessing one value for all. The 16 free-energy barriers to a first reaction on metals were 26% off, mostly too low, which misses (rev-vdW-DF2 was 26% off, mostly too low, and misses). The 14 free-energy barriers to a layer's decomposition on metals were 51% off, mostly too high, which misses, and is no better than guessing one value for all (rev-vdW-DF2 was 50% off, and misses). The worst was four times too high, in a perfect layer that left its fragments no free site, and 3 more layers gave no value. The 10 chances that a precursor reacts at a collision were 4.2 decades off, too high in 8, which misses, and is no better than guessing one value for all (rev-vdW-DF2 was 4.0 decades off, too high in 8, and misses). About half of those references are our estimates from the dose that saturates a face, whereas the calculation is for its best site. The 12 chances that H₂ or CH₄ reacts at a collision with a metal were 1.6 decades off, too high in 12, which passes (rev-vdW-DF2 was 1.0 decades off, too high in 10, and passes). The 43 full layers' densities were 27% off, which misses. On metals the outcome was right for 42 of 43 molecules that react on heating, and 18 of 27 that leave whole, which misses. Another 5 of its slowest cases hadn't ended. No rate was checked for a precursor of Mo, Ru or Hf, on a native oxide, or for any precursor on a layer. These are calculated steps on ideal slabs, and no forecast of whether or where a film grows, even where the methods agree. A rule that we built on such steps called 22 of 50 published cases of selective deposition rightly (44%), where always saying “no selectivity” gets 25."], "members": [{"member": "H₂ [hydrogen]", "note": "C₅H₇O₂* + H₂ → Hacac + H*. In r²SCAN+rVV10 its products lie 1.17 eV above that top, which can matter more to its rate. The layer is crowded, in that its weakest molecule gains 1.1 eV less than a lone one in r²SCAN+rVV10. Any one molecule's loss can relieve that, so a fast loss may only thin the layer.", "r²SCAN+rVV10": 1.13, "rev-vdW-DF2": 1.19, "optB88-vdW": 1.27, "HSE06-D3(BJ)": 1.1, "ωB97M-V": 1.32}]}, {"quantity": "the fastest reaction's effective free-energy barrier G at 250 °C and 10 Pa, in eV, such that its rate for a site is (kT/h) exp(−G/kT)", "methods_and_checks": ["Each member is the first loss from one small, full layer, of a molecule from its better-held half (or of the nearest pairs, for a disulfide). A molecule's going back as it came is left out of the losses by heat. Which sorts were searched depends on what lies near those molecules, such as a proton of the face's, so a difference between members may be their packings' doing. A lower path, or another reaction altogether, may exist. Plane-wave PAW DFT on slabs in the DFT code. Learned potentials proposed the structures, r²SCAN+rVV10 converged them, and any other method is a single point on those. Energies have no zero-point terms. The fastest of the searched reactions is taken for each member, by transition-state theory at 250 °C and 10 Pa, so its sort can change along the series. No rate can exceed the gas's collisions with a site. A star marks what is bound to the surface, and an amorphous face is one small patch, whose sites may not be typical. A product can fall back until its by-product leaves, or until a further step uses it up, which is assumed to take a second. An H atom that splits off an arriving molecule on a metal is assumed not to return. This method's transition states missed our check against measurements: r²SCAN+rVV10 put 18 of 19, mostly of small molecules on silicon and metals, lower against the gas than experiments do, and was off by 0.38 eV on average (76% of their mean size, or 3.7 decades in a rate at 250 °C), and rev-vdW-DF2 by 0.30 eV (59%). A second check judged r²SCAN+rVV10's mean errors by pass marks that we fixed beforehand. Its measurements are mostly of small molecules, and its desorptions mostly of weakly bound ones, near 200 K. The 55 free-energy barriers to desorption from metals were 22% off, mostly too high, which passes, but is no better than guessing one value for all (rev-vdW-DF2 was 30% off, mostly too low, and misses). Without Au and Ag r²SCAN+rVV10's error is 32%, which would miss. The 31 on bare oxides and graphite were 18% off, which passes (rev-vdW-DF2 was 29% off, and misses). The 20 prefactors of desorption were 1.5 decades off, mostly too high, which only just passes, but is no better than guessing one value for all. The 16 free-energy barriers to a first reaction on metals were 26% off, mostly too low, which misses (rev-vdW-DF2 was 26% off, mostly too low, and misses). The 14 free-energy barriers to a layer's decomposition on metals were 51% off, mostly too high, which misses, and is no better than guessing one value for all (rev-vdW-DF2 was 50% off, and misses). The worst was four times too high, in a perfect layer that left its fragments no free site, and 3 more layers gave no value. The 10 chances that a precursor reacts at a collision were 4.2 decades off, too high in 8, which misses, and is no better than guessing one value for all (rev-vdW-DF2 was 4.0 decades off, too high in 8, and misses). About half of those references are our estimates from the dose that saturates a face, whereas the calculation is for its best site. The 12 chances that H₂ or CH₄ reacts at a collision with a metal were 1.6 decades off, too high in 12, which passes (rev-vdW-DF2 was 1.0 decades off, too high in 10, and passes). The 43 full layers' densities were 27% off, which misses. On metals the outcome was right for 42 of 43 molecules that react on heating, and 18 of 27 that leave whole, which misses. Another 5 of its slowest cases hadn't ended. No rate was checked for a precursor of Mo, Ru or Hf, on a native oxide, or for any precursor on a layer. These are calculated steps on ideal slabs, and no forecast of whether or where a film grows, even where the methods agree. A rule that we built on such steps called 22 of 50 published cases of selective deposition rightly (44%), where always saying “no selectivity” gets 25."], "members": [{"member": "H₂ [hydrogen]", "note": "C₅H₇O₂* + H₂ → Hacac + H*. In r²SCAN+rVV10 its products lie 1.17 eV above that top, which can matter more to its rate. In r²SCAN+rVV10 that rate is 10^-12.3 s⁻¹. The layer is crowded, in that its weakest molecule gains 1.1 eV less than a lone one in r²SCAN+rVV10. Any one molecule's loss can relieve that, so a fast loss may only thin the layer.", "r²SCAN+rVV10": 2.63, "rev-vdW-DF2": 2.38, "optB88-vdW": 2.76, "HSE06-D3(BJ)": 2.45, "ωB97M-V": 2.69}]}]}